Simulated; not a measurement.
{"formula": "Pt5GaP", "space_group": "P4/mmm", "property": "Seebeck coefficient against doping and temperature", "of": {"carriers": "electrons"}, "method": {"name": "Boltzmann equation at a constant relaxation time, on r²SCAN's bands with spin–orbit coupling", "program": "The DFT code and BoltzTraP2 26.3.1", "known_error": "In our tests on six undoped semimetals at 300 K, it had the wrong sign in four, and missed the measured coefficients by 9 to 177 μV/K. In later tests with the DFT code on ScAs and WSi₂, whose bands overlap by over 1 eV, it had the right signs, and missed their small coefficients by up to 7 μV/K. Our only test on a doped crystal whose bands overlap by over 0.1 eV in r²SCAN was Cu₃SbSe₄, which is really a semiconductor, and there it missed measured coefficients by up to 340 μV/K."}, "notes": ["Each mass is that of one parabolic band with as many electrons and the same conductivity or Seebeck coefficient. Those are of the electrons alone, and count the undoped crystal's own among them.", "The values without an axis are for grains of all orientations side by side.", "While one sign of carrier conducts, the coefficient depends on how the relaxation time changes with energy, and not on its length. The second set of values has scattering in proportion to the density of states, which in doped crystals missed measurements by more, nearly always falling short, and sometimes had the wrong sign. Among undoped semimetals it had the measured sign in CoSi, NbP, NbAs, TaAs and ScAs, but on r²SCAN's bands not in Fe₂VAl.", "Doping only moves the Fermi level in the static crystal's bands, which is crude at 10²¹ per cm³. Phonon drag and polarons are left out, and whether the crystal can be so doped or so heated isn't calculated."], "caution": "Some of these results are doubtful; see the notes after them.", "values": {"net_doping_per_cm3": [1e+18, 1e+19, 1e+20, 1e+21], "seebeck_coefficient_microvolt_per_K": {"300 K": [0, 0, 0, -6], "600 K": [0, 0, -1, -10], "900 K": [-3, -3, -4, -15]}, "seebeck_coefficient_with_scattering_by_density_of_states_microvolt_per_K": {"300 K": [4, 4, 3, 8], "600 K": [7, 7, 7, 13], "900 K": [8, 8, 8, 15]}, "seebeck_coefficient_by_axis_microvolt_per_K": {"a": {"300 K": [5, 4, 4, -5], "600 K": [7, 6, 5, -8], "900 K": [6, 6, 4, -11]}, "c": {"300 K": [-5, -5, -5, -7], "600 K": [-10, -10, -10, -14], "900 K": [-16, -16, -16, -21]}}, "conductivity_over_relaxation_time_1e18_per_ohm_m_s": {"300 K": [150, 150, 150, 160], "600 K": [160, 160, 160, 160], "900 K": [160, 160, 160, 170]}, "conductivity_over_relaxation_time_by_axis_1e18_per_ohm_m_s": {"a": {"300 K": [130, 130, 130, 130], "600 K": [140, 140, 140, 140], "900 K": [140, 140, 140, 140]}, "c": {"300 K": [200, 200, 200, 210], "600 K": [200, 200, 200, 210], "900 K": [200, 200, 200, 220]}}, "undoped_seebeck_coefficient_microvolt_per_K": {"300 K": 0, "600 K": 0, "900 K": -3}, "undoped_seebeck_coefficient_with_scattering_by_density_of_states_microvolt_per_K": {"300 K": 4, "600 K": 7, "900 K": 8}, "undoped_seebeck_coefficient_by_axis_microvolt_per_K": {"a": {"300 K": 5, "600 K": 7, "900 K": 6}, "c": {"300 K": -5, "600 K": -10, "900 K": -16}}, "undoped_conductivity_over_relaxation_time_1e18_per_ohm_m_s": {"300 K": 150, "600 K": 160, "900 K": 160}, "undoped_conductivity_over_relaxation_time_by_axis_1e18_per_ohm_m_s": {"a": {"300 K": 130, "600 K": 140, "900 K": 140}, "c": {"300 K": 200, "600 K": 200, "900 K": 200}}, "undoped_carriers_of_each_sign_per_cm3": {"300 K": 1.2e+21, "600 K": 1.3e+21, "900 K": 1.4e+21}, "fermi_level_above_the_conduction_band_bottom_eV": {"300 K": [0.48, 0.48, 0.49, 0.59], "600 K": [0.48, 0.48, 0.49, 0.58], "900 K": [0.48, 0.48, 0.49, 0.57]}, "conductivity_mass_in_electron_masses": {"300 K": [0.59, 0.59, 0.59, 0.66], "600 K": [0.6, 0.6, 0.61, 0.67], "900 K": [0.62, 0.62, 0.63, 0.68]}, "seebeck_mass_in_electron_masses": {"300 K": [0.77, 0.78, 0.81, 1.1], "600 K": [0.85, 0.85, 0.88, 1.2], "900 K": [0.98, 0.98, 1.0, 1.3]}, "highest_power_factor_over_relaxation_time_1e10_W_per_m_K2_s": {"300 K": 0.52, "600 K": 1.8, "900 K": 3.9}, "doping_at_that_power_factor_per_cm3": {"300 K": 1e+21, "600 K": 1e+21, "900 K": 1e+21}, "seebeck_coefficient_at_that_power_factor_microvolt_per_K": {"300 K": -6, "600 K": -10, "900 K": -15}, "overlap_of_these_bands_eV": 1.11}, "structure": {"cell": {"a": 3.913, "c": 6.888}, "sites": [["Pt", "1a", 0, 0, 0], ["Pt", "4i", 0, 0.5, 0.2903], ["Ga", "1c", 0.5, 0.5, 0], ["P", "1b", 0, 0, 0.5]], "relaxed_in": "r²SCAN", "starting_structure": "a calculated one from the Materials Project"}, "ground_state": {"method": "r²SCAN", "program": "dft", "energy_above_hull_meV_per_atom": 0, "magnetic_order": "none"}, "notes_on_the_results": {"notes": ["The undoped crystal's own electrons and holes change the coefficient by 10 μV/K or more up to 10²¹ per cm³ at 300 K, up to 10²¹ at 600 K and up to 10²¹ at 900 K, and the second set's often at heavier doping and lower temperature too. Those values hang on the overlap, and on giving electrons and holes the same relaxation time. r²SCAN can close a real gap. HSE06 gives these bands no gap.", "The bands have an overlap of 1.11 eV, against an overlap of 1.12 eV without spin–orbit coupling. A narrow gap or an overlap can change much with the method, and these results with it.", "Within 0.3 eV of their bottom, the conduction bands have minima at a point near k = (0.5, 0.39, 0) (4 valleys). Here k is in the reciprocal axes of the conventional cell. Valleys with a barrier of under 15 meV between them count as one.", "BoltzTraP2 interpolated the bands from 804 k-points that symmetry leaves distinct, and misses further points in and around the overlap by about 3 meV.", "If the real crystal has a gap, even HSE06 may leave it too narrow or closed, since the structure was relaxed without one, which can move the bonds that set it.", "The undoped values hang on the overlap, and the coefficient above all on the assumption that electrons and holes have the same relaxation time. At 900 K the two sets disagree even in its sign, so the bands alone don't settle it.", "The highest power factor is sought among the dopings of 10¹⁷ to 10²¹ per cm³ that give the coefficient the carriers' own sign, and leave the Fermi level within 0.5 eV of the overlap. At 300, 600 and 900 K it is still rising at one of those limits. At 300, 600 and 900 K its coefficient is under 100 μV/K in size, so the carriers' own conduction of heat would leave a poor thermoelectric."]}, "run_times": {"this_property": ["r²SCAN+SOC single point with band energies, 4 runs (7 atoms, 486 k-points): from 14 s (bands at 50 k-points) to 32 s (bands at 260 k-points) on 16 vCPUs (AMD EPYC), summing to 1.7 min.", "BoltzTraP2, band interpolation and Boltzmann transport (7 atoms, 10 bands, 804 irreducible k-points): 34 s on 4 vCPUs (Intel Xeon).", "BoltzTraP2, band interpolation and search for valleys (7 atoms, 10 bands, 804 irreducible k-points): 31 s on 4 vCPUs (Intel Xeon).", "Together these used 31 vCPU-minutes."]}}